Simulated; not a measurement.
{"formula": "VSbF5", "space_group": "C2/c", "property": "a calculation that gave no result", "of": {"calculation": "magnetocrystalline anisotropy", "settings": {"functional": "r2SCAN", "self-consistent": false}}, "method": {"name": "magnetocrystalline anisotropy, for the crystal as relaxed in r²SCAN+U (U = 1 eV on V)", "program": "dft"}, "notes": ["The remaining notes are on the crystal's structure and ground state.", "In our tests on five chlorides and bromides, the gap in r²SCAN with a U was up to 1.5 eV too narrow. We have tested no fluoride, whose gap may be several eV too narrow.", "r²SCAN+U can choose the wrong magnetic order, or give one to a crystal that really has none."], "structure": {"cell": {"a": 8.434, "b": 6.785, "c": 7.943, "beta": 110.19}, "sites": [["V", "4a", 0, 0, 0], ["Sb", "4e", 0, 0.4957, 0.25], ["F", "4e", 0, 0.0688, 0.25], ["F", "8f", 0.0486, 0.3025, 0.5902], ["F", "8f", 0.2438, 0.4342, 0.9092]], "relaxed_in": "r²SCAN+U (U = 1 eV on V)", "starting_structure": "a calculated one from the Alexandria database"}, "ground_state": {"method": "r²SCAN+U", "program": "dft", "energy_above_hull_meV_per_atom": 135, "magnetic_order": "antiferromagnetic"}, "notes_on_the_results": {"notes": ["The anisotropy is not settled, since spin–orbit coupling cants the spins or mixes the levels too strongly for second variation to hold. Second variation gives K = 0.0087 MJ/m³, which isn't given as a value. Spin–orbit coupling is added to the collinear state by second variation. In r²SCAN the spin moments within atomic spheres are V ±2.23 μB. This calculation leaves out the U, so its moments and gap differ from the ground state's. Without spin–orbit coupling, and on a rough k-mesh, the gap is about 0.8 eV. The finest k-mesh has 600 points, with 123 empty bands and a smearing of 0.05 eV."]}, "run_times": {"this_calculation": ["r²SCAN single point with force-theorem magnetic anisotropy, 3 runs (14 atoms, spin-polarised): from 33 s (48 k-points) to 2.1 min (75 k-points, 600-point k-mesh for the non-self-consistent bands) on 16 vCPUs (AMD EPYC), summing to 3.3 min.", "pymatgen, Ewald sums of magnetic dipoles: 1 s on 4 vCPUs (AMD EPYC).", "Together these used 52 vCPU-minutes."]}}